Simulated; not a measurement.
{"formula": "Ba2Mg16Zn", "space_group": "R3m", "property": "electric field gradients and quadrupole couplings", "method": {"name": "r²SCAN", "program": "dft", "known_error": "In our tests on 74 crystals, 83 quadrupole couplings of various elements lay typically 10% from the measured ones, and within 25% four times in five, though small ones can be far off."}, "caution": "Some of these results are doubtful; see the notes after them.", "structure": {"cell": {"a": 10.547, "c": 15.426}, "sites": [["Ba", "3a", 0, 0, 0], ["Ba", "3a", 0, 0, 0.3275], ["Mg", "3a", 0, 0, 0.579], ["Mg", "9b", 0.1646, 0.8354, 0.8427], ["Mg", "9b", 0.1676, 0.8324, 0.1518], ["Mg", "9b", 0.1695, 0.8305, 0.4975], ["Mg", "18c", 0.0001, 0.2916, 0.6644], ["Zn", "3a", 0, 0, 0.7684]], "relaxed_in": "r²SCAN", "starting_structure": "a calculated one from the Alexandria database"}, "values": {"sites": null}, "ground_state": {"method": "r²SCAN", "program": "dft", "energy_above_hull_meV_per_atom": 28, "magnetic_order": "none"}, "notes_on_the_results": {"notes": ["The gradients are for atoms at rest. Vzz is the tensor's principal value of largest size, in 10²¹ V/m², and η its asymmetry. C_Q is the size of eQVzz/h, for ⁶⁷Zn, which has spin 5/2 and Q = +122 mb (Stone, IAEA, INDC(NDS)-0833, 2021). A site's number counts its element's sites in the structure's order. None is given as a value, since a gradient at Zn didn't settle.", "The gradient at Zn didn't settle, since its Vzz of about −0.14 changes by 0.05 on a coarser mesh of k-points.", "Vzz at other sites: Ba1 −1.25, Ba2 −0.16, Mg1 −0.13, Mg2 −0.61 (with η = 0.94, so of unsure sign), Mg3 −0.61 (with η = 0.87, so of unsure sign), Mg4 −0.48, Mg5 +0.78. Vzz at Ba2 is unsure, since it changes much with the k-points.", "At another element's site that isn't called unsure, a coarser mesh of k-points may change the gradient by up to a quarter, or by 0.04 × 10²¹ V/m² where it is small."]}, "run_times": {"this_property": ["r²SCAN single point with electric field gradients, 2 runs (19 atoms): 20 s (200 k-points) and 41 s (500 k-points) on 16 vCPUs (AMD EPYC)."]}}